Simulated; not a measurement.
{"formula": "Sr3Al2P4", "space_group": "C2/c", "property": "surface energy and band edges", "of": {"face": "(1 0 1)", "termination": "Al, with P at 0.10 Å beneath it as cut"}, "method": {"name": "r²SCAN on a slab, with HSE06 for the band edges that are marked so", "program": "dft", "known_error": "In our tests on ten faces, ionisation energies were on average 0.4 eV off in HSE06 and 0.8 in r²SCAN, and up to 1.1 and 1.7 too low (MgO), and seven faces' affinities 0.3 and 0.4 eV off on average, and up to 0.9 and 1.2; the surface energy is untested."}, "notes": ["The cut breaks 10.5 Sr–P (3.03 to 3.50 Å) and 2.6 Al–P (2.38 Å) bonds per nm², for the two new faces together.", "The slab is bare and stoichiometric. A learned potential (PET-OMat) chose its cut and starting positions, from which r²SCAN relaxed it, with its middle held. A reconstruction may have been missed.", "The remaining notes are on the crystal's structure and ground state.", "The gap in r²SCAN is typically 20 to 30% too narrow, by our tests."], "caution": "The crystal's structure or ground state is in some doubt; see the notes after the results.", "structure": {"cell": {"a": 13.199, "b": 10.184, "c": 6.682, "beta": 91.21}, "sites": [["Sr", "4e", 0, 0.0983, 0.25], ["Sr", "8f", 0.1226, 0.3692, 0.5427], ["Al", "8f", 0.2051, 0.1231, 0.9197], ["P", "8f", 0.1186, 0.3225, 0.0237], ["P", "8f", 0.1608, 0.0789, 0.5789]], "relaxed_in": "r²SCAN", "starting_structure": "a calculated one from the Materials Project", "slab": {"atoms": 108, "thickness_A": 17.7, "surface_cell": {"a": 10.18, "b": 14.92, "gamma": 90.0}}}, "values": {"surface_energy_J_per_m2": 0.58, "ionisation_energy_eV": 3.83, "electron_affinity_eV": 2.21, "ionisation_energy_hse06_eV": 4.06, "electron_affinity_hse06_eV": 2.08, "gap_at_face_eV": 1.63, "tensile_surface_stress_averaged_over_directions_N_per_m": 0.3, "outer_atoms_move_out_from_slab_middle_A": {"Al": -0.68}}, "ground_state": {"method": "r²SCAN", "program": "dft", "energy_above_hull_meV_per_atom": 0, "magnetic_order": "none"}, "notes_on_the_results": {"notes": ["The remaining notes are on the crystal's structure and ground state.", "Learned potentials relaxed some other structures of this formula and put them higher, and DFT didn't calculate them, so one may still be lower."]}, "run_times": {"this_property": ["The learned potential PET-OMat, first guess at the structure, which DFT may not use (18 atoms): 8 s on 4 vCPUs (AMD EPYC).", "The learned potential PET-OMat, screening and relaxations of candidate slabs, 3 runs (at most 128 atoms): from 76 s (1 face) to 4.7 min (14 faces) on 16 vCPUs, summing to 8.8 min.", "r²SCAN relaxation in a fixed cell, 8 runs (cell with vacuum): from 17 s (36 atoms, 6 k-points, 5 steps) to 94 s (108 atoms, 4 k-points, 5 steps) on 16 vCPUs (AMD EPYC), summing to 5.8 min.", "r²SCAN single point, 17 runs: from 13 s (36 atoms, 9 k-points, cell with vacuum) to 5.9 min (108 atoms, 28 k-points, cell with vacuum) on 16 vCPUs (AMD EPYC), summing to 21 min.", "r²SCAN single point, 5 runs: from 14 s (18 atoms, 3×3×3 k-mesh) to 34 s (36 atoms, 4 k-points, cell with vacuum) on 4 vCPUs (AMD EPYC), summing to 2.1 min.", "r²SCAN single point with band energies, 4 runs (cell with vacuum): from 47 s (54 atoms, 9 k-points, bands at 20 k-points) to 4.4 min (108 atoms, 6 k-points, bands at 17 k-points) on 16 vCPUs (AMD EPYC), summing to 8.9 min.", "r²SCAN single point with band energies, 2 runs (18 atoms, bands at 1 k-point): 11 s (36 k-points) and 14 s (16 k-points) on 4 vCPUs (AMD EPYC).", "HSE06 single point (18 atoms, 36 k-points): 15 s on 32 vCPUs (AMD EPYC).", "HSE06 single point (72 atoms, 2 k-points, cell with vacuum): 22 min on 32 vCPUs (AMD EPYC).", "HSE06 single point, 3 runs (cell with vacuum): from 4.8 min to 15 min (both of those: 36 atoms, 4 k-points) on 16 vCPUs (AMD EPYC), summing to 33 min.", "Together these used 33 vCPU-hours.", "These runs were for 5 cuts of its faces together."]}}